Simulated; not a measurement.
{"formula": "AgHg2BS4", "space_group": "Pmn2_1", "property": "refractive index and optical absorption", "method": {"name": "r²SCAN by independent particles, moved to HSE06's gap, without excitons, local fields, phonons or spin–orbit coupling", "program": "dft", "known_error": "In our tests on 54 crystals with direct gaps over 1.2 eV, it missed the refractive index measured below the gap by 3% on average, while Abbe numbers were about a quarter too high, and absorption near the edge was often only half the measured."}, "notes": ["Local fields, which are strong in a molecule or a molecular ion, would lower the index most along its bonds, and can halve the birefringence. If p, d or f levels of Hg form a band edge, spin–orbit coupling mixes them, which can shrink the spread between polarisations.", "The onsets share the error of HSE06's gap. In our tests on 80 compounds of Cu or Ag, HSE06 missed the measured gap by 0.35 eV on average, and was usually too narrow.", "The remaining notes are on the crystal's structure and ground state.", "r²SCAN puts Cu's and Ag's filled d levels too high, so such a compound's gap is typically 0.6 to 1.1 eV too narrow, and can close."], "caution": "Some of these results are doubtful; see the notes after them.", "structure": {"cell": {"a": 7.796, "b": 6.621, "c": 6.456}, "sites": [["Ag", "2a", 0, 0.148, 0], ["Hg", "4b", 0.2432, 0.2992, 0.4694], ["B", "2a", 0, 0.8108, 0.4944], ["S", "2a", 0, 0.0816, 0.6084], ["S", "2a", 0, 0.8099, 0.1947], ["S", "4b", 0.2088, 0.6784, 0.5848]], "relaxed_in": "r²SCAN", "starting_structure": "a calculated one from the Alexandria database"}, "values": {"refractive_index_at_long_wavelengths": 2.71, "electronic_permittivity": 7.33, "refractive_index_at_589_nm": 3.02, "refractive_index_at_589_nm_by_polarisation": {"along a": 2.93, "along b": 2.93, "along c": 3.19}, "birefringence_at_long_wavelengths": 0.145, "birefringence_at_589_nm": 0.261, "abbe_number": null, "onset_of_direct_absorption_at_1_per_μm_eV": 1.71, "onset_above_band_gap_eV": 0.07, "onset_of_direct_absorption_at_10_per_μm_eV": 2.8, "direct_absorption_at_589_nm_per_μm": 4.8, "efficiency_of_an_ideal_solar_cell_0.5_μm_thick_by_direct_absorption_percent": 27.3}, "ground_state": {"method": "r²SCAN", "program": "dft", "energy_above_hull_meV_per_atom": 29, "magnetic_order": "none"}, "notes_on_the_results": {"notes": ["Every transition is moved up by 0.65 eV, which makes the least direct gap 1.64 eV, as in HSE06. That is also its band gap.", "The transition across r²SCAN's least direct gap, at Γ, is allowed: its Kane energy 2|p|²/m is 1.70 eV, as a mean over polarisations (0.00 along a, 5.1 along b and 0.00 along c). Another strong transition lies only 0.04 eV higher, and isn't counted.", "Some polarisation reaches 1 per μm at 1.66 eV, and at 1.85 eV all of them do, a spread of 0.19 eV. By axis, it is first reached at 1.70 eV along a, 1.66 eV along b and 1.85 eV along c.", "Up to 9 eV, the mean ε₂, smoothed, has peaks of 7.4 at 3.4 eV, 7.3 at 4.4 eV, 6.3 at 5.4 eV and 7.4 at 7.2 eV.", "Light of 589 nm lies above the direct gap, so the index there is the real part of a complex one, which we haven't tested and which can change fast with the wavelength. The mean index rises by 0.0641 from 656 to 486 nm, for an Abbe number of 31.5, which doesn't count, since the crystal absorbs at or near those wavelengths.", "Sunlight (AM1.5G) offers 24.4 mA/cm² above the band gap of 1.64 eV, of which a film 500 nm thick on a mirror, with no reflection at its front, absorbs 22.1. With only the radiative loss of a perfect absorber with that gap, a film's efficiency would be 27.3%."]}, "run_times": {"this_property": ["HSE06 single point with band energies (16 atoms, 54 k-points, bands at 2 k-points): 46 s on 16 vCPUs (AMD EPYC).", "r²SCAN single point with independent-particle optics, 2 runs (16 atoms, 96 k-points): 39 s (1 k-point for the optics, 23 empty bands) and 13 min (64 empty bands) on 4 vCPUs (AMD EPYC).", "Together these used 66 vCPU-minutes."]}}